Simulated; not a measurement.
{"material": "amorphous LuPrO₃ on monolayer WS₂", "family": "amorphous insulators on monolayer channels", "design": {"channel": "WS2", "host": "Lu", "guest": "Pr", "share": 0.5, "nitrogen": 0}, "what": "band alignment of amorphous LuPrO₃ and monolayer WS₂, as the mean of 15 stacks", "method": "A stack is periodic, with one perfect trigonal prismatic sheet of 12 formula units between the two faces of a film of the insulator. The film was melted and quenched alone by the learned potential PET-MAD, with every mass set to 25 u, and four hydrogens on each face, which extra anions balance (two H₂O in an oxide). Restraints kept it within 21 Å, the anions apart, and each hydrogen on an anion near its face. That potential, with D3's dispersion, laid the sheet on the film and set the stack's height. Then r²SCAN+rVV10 relaxed its atoms for up to about eight steps at Γ, and r²SCAN at one other k-point lined up the sheet and the film's middle by the potentials at their atoms. The insulator's edges are medians over 6 cells of the glass alone, which PET-MAD quenched and r²SCAN relaxed. They are from PBE0 with 1/ε∞ of exact exchange, in one snapshot of PET-MAD's zero-point and 300 K vibrations. The sheet is cut from the 2H crystal, as r²SCAN+rVV10 relaxes that. Its edges are the free sheet's in HSE06, each moved as spin–orbit coupling moves r²SCAN's. The code is our DFT code, but for the crystal, the spin–orbit shifts and the glass's ε∞, which are VASP's. The optical permittivity is from r²SCAN in VASP.", "check_against_measurements": {"summary": "This method failed its check, against 20 barriers for holes by photoemission on MoS₂ and WS₂ of one or more layers. A change of insulator was 1.31 eV off (root mean square), where 0.5 was allowed and predicting no change gives 1.28. The values were 1.0 eV off, and the worst, one each of TiO₂ and ZnO, 2.5 eV. Three changes of channel on silica were 0.95 eV off, against 0.57. Six conduction edges by internal photoemission were from 0.4 eV too low to 1.4 eV too high. These figures are from before hydrogen was tethered to the anions in the melt. The channel's gap, which the barrier for electrons subtracts, is unchecked, as are the density, the permittivity and the bonds.", "properties": {}}, "known_limit": "Where our DFT code holds a lanthanide's 4f shell in the core, it uses pslibrary's PAW files with an added f projector. That projector was set by agreement with VASP, so a repeat in VASP isn't wholly independent.", "caveats": ["The barriers rest on the dipoles of the film's faces, which the potential and the assumed amount of hydrogen set, and the standard errors leave that out. The potential feels no long-range field, and nothing keeps a film unpolarised. So a stack's barriers are for the film's middle, between faces whose own can differ by 2 eV. An insulator that is grown on a sheet may meet it quite differently, and its screening of the sheet's gap isn't included.", "A stack has a gap if r²SCAN gives it over 0.3 eV at its one k-point. The others are averaged in, and the mean is unsound if they are the majority.", "The learned potential treated Pr as La. DFT has Pr with its 4f shell in the core, so the edges leave out any 4f levels.", "By our own rule, a cell is partly crystallised if its cations' strongest Bragg peak is over half a perfect crystal's. Glassy ones have 0.15 to 0.4 of it, and some lie between.", "The hybrid's gaps of these glasses can miss those of real films by about 2 eV either way. Silica's is 9.9 eV against a measured 8.9 (Afanas'ev and Stesmans, 2000).", "The quick quench leaves defects in some films, such as molecules of water, or silicon with under four anions."], "percent_of_stacks_with_a_gap": 100.0, "channel_gap_ev": 2.09, "values": {"electron_barrier_ev": 3.296, "hole_barrier_ev": -0.086, "insulator_gap_ev": 5.3, "density_g_cm3": 7.798, "optical_permittivity": 3.979}, "standard_errors_of_sampling": {"electron_barrier_ev": 0.116, "hole_barrier_ev": 0.088, "insulator_gap_ev": 0.093, "density_g_cm3": 0.085, "optical_permittivity": 0.034}, "standard_deviation_between_stacks_ev": 0.315, "with_the_glass_edges_from": {"r2scan": {"electron_barrier_ev": 2.846, "hole_barrier_ev": -1.178}, "hse06": {"electron_barrier_ev": 3.109, "hole_barrier_ev": -0.387}, "dielectric_dependent_pbe0_at_rest": {"electron_barrier_ev": 3.451, "hole_barrier_ev": 0.022}}, "partly_crystallised_but_counted_with_the_rest": {"stacks": "5 of 15", "cells_of_the_glass": "0 of 6"}, "estimate_for_four_sheets": {"how": "No such stack was calculated. Four free sheets' edges are placed by the potentials at their outermost sheet's atoms, in the monolayer's line-up. They are from a 6×6 k-mesh, which can widen the gap by about 0.1 eV.", "electron_barrier_ev": 3.331, "hole_barrier_ev": 0.295, "channel_gap_ev": 1.674}, "definitions": "The barrier for holes is the channel's valence edge less the insulator's, and that for electrons is the insulator's conduction edge less the channel's. By our own rule, the glass's valence edge passes over one filled level for every 20 anions, which in oxides usually puts it 0.2 to 0.7 eV under the highest, and with nitrogen can put it further. Its conduction edge passes over up to as many empty levels that are spread over fewer than ten atoms.", "run_times": ["r²SCAN and HSE06 on the channel in our DFT code, 2 runs (3 to 12 atoms): 22 to 28 s each on 16 vCPUs (AMD EPYC, Intel Xeon).", "melt, quench and vibrations of the glass with PET-MAD, 6 runs (95 atoms): 1,451 to 1,990 s each on 4 vCPUs (AMD EPYC).", "r²SCAN relaxation of the glass in our DFT code, 6 runs (95 atoms): 149 to 1,392 s each on 16 vCPUs (AMD EPYC, Intel Xeon).", "levels of the glass in our DFT code, once with HSE06 and twice with dielectric-dependent PBE0, 6 runs (95 atoms): 384 to 648 s each on 16 vCPUs (AMD EPYC).", "melt and quench of the film with PET-MAD, 16 runs (117 atoms): 1,520 to 2,003 s each on 4 vCPUs (AMD EPYC).", "relaxation of the sheet on the film with PET-MAD and D3, 16 runs (153 atoms): 268 to 1,030 s each on 4 vCPUs (AMD EPYC, Intel Xeon).", "r²SCAN+rVV10 relaxation of the stack in our DFT code, 15 runs (153 atoms): 112 to 202 s each on 16 vCPUs (AMD EPYC).", "r²SCAN+rVV10 relaxation of the stack in our DFT code, with no result as it stopped with an error, 2 runs: 18 s each on 16 vCPUs (AMD EPYC)."]}